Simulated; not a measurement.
{"formula": "Tl2Cu2GeTe4", "space_group": "Fmm2", "property": "Bader charges", "method": {"name": "r²SCAN+rVV10, with Bader's analysis of the density", "program": "our DFT code", "known_error": "In our tests on over 100 crystals, our DFT code's and VASP's mean charges of an element differed by 0.01 e in the median, and by about 0.3 e at most, in perchlorates, where our DFT code's match a calculation with all the electrons."}, "notes": ["A Bader charge is not an oxidation state: in a salt it's usually smaller, and in an alloy it also counts how the atoms share the space.", "Our own script averages the atoms' charges, and gives any maximum of the density on a bond between two like atoms of a non-metal or metalloid to those atoms.", "Electrons between the atoms, as in an electride, count as an atom's unless the density has a maximum there.", "The values leave out spin–orbit coupling.", "The remaining notes are on the crystal's structure and ground state.", "r²SCAN+rVV10 puts Cu's and Ag's filled d levels too high, so such a compound's gap is typically 0.6 to 1.1 eV too narrow, and can close."], "values": {"mean_charges_e": {"Tl": 0.46, "Cu": 0.21, "Ge": 0.42, "Te": -0.44}, "mean_basin_volumes_Å3": {"Tl": 28.0, "Cu": 15.0, "Ge": 19.4, "Te": 34.9}}, "structure": {"cell": {"a": 11.61, "b": 12.037, "c": 7.017}, "sites": [["Tl", "8b", 0.25, 0.25, 0], ["Cu", "8d", 0.1137, 0, 0.0851], ["Ge", "4a", 0, 0, 0.5024], ["Te", "8c", 0, 0.1654, 0.2553], ["Te", "8d", 0.1762, 0, 0.7357]], "relaxed_in": "r²SCAN+rVV10", "starting_structure": "a calculated one, made by putting other elements into a structure from the Materials Project or the Crystallography Open Database and relaxing it with the learned potential PET-OMat"}, "ground_state": {"method": "r²SCAN+rVV10", "program": "our DFT code", "energy_above_hull_meV_per_atom": 21, "magnetic_order": "none"}, "run_times": {"this_property": ["Our DFT code, r²SCAN+rVV10 single point with Bader charges (9 atoms, 189 k-points): 59 s on 4 vCPUs (Intel Xeon)."]}}